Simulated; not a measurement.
{"formula": "AuSe", "space_group": "C2/m", "property": "optical response and colour of a metal", "method": {"name": "r²SCAN+rVV10", "program": "dft", "known_error": "In our tests on 21 metals, its reflectance near 633 nm missed the measured one by 4 percentage points in the median, but by 19 to 28 in copper, TiN and AuAl₂, and in an earlier test by 38 in VN."}, "notes": ["The spectrum is that of independent particles, without local fields or spin–orbit coupling. The free electrons' damping isn't calculated, but taken as 0.1 eV. The transitions between bands are smeared by 0.1 eV, and their lifetimes, which would smooth peaks and dips, are left out.", "A reflectance is a flat surface's at normal incidence, and the colour is that of its mirror reflection in daylight. They and ε are means over polarisations. The film is free-standing and has that mean ε, and the sunlight is AM1.5G. The sphere is far smaller than the wavelength, and a value for a range is a mean over photon energy.", "r²SCAN+rVV10 puts the filled d bands of Au too high, so any transitions from them begin too low, in a true metal by some tenths of an eV. Local fields would change ε most for light polarised perpendicular to its layers.", "The lowest plasmon is taken as the first energy at which ε₁ rises through zero with an ε₂ under 2, or under 5 if that zero is sharp. The strongest peak of energy loss can lie far higher. Over 8 eV ε₁ often grazes zero, so the plasmon can be many eV wide, and another zero could have counted. Its energy hasn't been tested against measurement."], "values": {"unscreened_plasma_energy_of_free_electrons_eV": 1.81, "least_unscreened_plasma_energy_over_polarisations_eV": 0.19, "polarisation_of_plasmon_and_onset": "in the direction in which the crystal conducts best", "lowest_plasmon_eV": 10.12, "interband_onset_eV": null, "reflectance_percent": {"450 nm": 37, "550 nm": 40, "633 nm": 42, "650 nm": 44}, "permittivity_at_633_nm": {"ε1": 2.8, "ε2": 11}, "interband_ε2": {"0.5 eV": 1.1, "0.75 eV": 0.5, "1 eV": 3.5, "1.25 eV": 12, "1.5 eV": 20, "2 eV": 11, "3 eV": 8.2, "5 eV": 9.6}, "colour_CIELAB": {"L*": 69, "a*": 1, "b*": 3, "C*": 3}, "sunlight_absorbed_by_an_opaque_piece_percent": 60, "daylight_through_a_10_nm_film_percent": 42, "width_of_hyperbolic_range_eV": 0.11, "absorption_of_a_small_sphere_in_water_um2_per_um3": {"400 to 700 nm": 12, "700 to 1350 nm": 1.9}, "mean_interband_ε2_from_800_to_2500_nm": 7.0}, "structure": {"cell": {"a": 12.225, "b": 3.725, "c": 8.444, "beta": 102.21}, "sites": [["Au", "4i", 0.037, 0, 0.2963], ["Au", "4i", 0.3501, 0, 0.9879], ["Se", "4i", 0.3253, 0, 0.6936], ["Se", "4i", 0.3988, 0, 0.2824]], "relaxed_in": "r²SCAN+rVV10", "starting_structure": "a measured one from the Crystallography Open Database"}, "ground_state": {"method": "r²SCAN+rVV10", "program": "dft", "energy_above_hull_meV_per_atom": 0, "magnetic_order": "none"}, "notes_on_the_results": {"notes": ["The free electrons' plasma energy is 1.81 eV (2.2 along b, 2.2 along a and 0.2 perpendicular to the ab plane). The plasmon is given for light polarised in the direction in which the crystal conducts best. That polarisation's ε₁ first rises through zero at 0.47 eV, but with an ε₂ of 5.0 that is too damped to count as a plasmon. The lowest zero that is sharp, or has little loss, is the plasmon at 10.12 eV.", "Up to 8 eV, the mean ε₂ of the transitions between bands has local peaks of 25 at 1.6 eV and 11 at 4.4 eV. For light polarised in the direction in which the crystal conducts best, the ε₂ of the transitions between bands is already over 1 at 0.3 eV, the lowest energy that is looked at, so no onset is given. But it falls under 1 higher up. Counting only energies below 5 eV, it stays there longest from 0.38 eV, and that stretch ends at 0.79 eV. A clear window, in which it stays under 1 just above the plasmon, is looked for only where the plasmon lies under 5 eV.", "At 633 nm, by axis, ε is −3.1 + 19i along b, 2.6 + 14i at 3° from a and 8.9 + 0.71i nearly perpendicular to the ab plane. Depending on the polarisation, the reflectance runs from 25 to 56%, a contrast of 31 points.", "The absorption of a small sphere of it in water has no strong, clear peak between 0.5 and 5 eV, but rises to 41 μm² per μm³ by 5 eV. The sphere's plasmon needs ε₁ near −3.5 and a small ε₂.", "From 0.3 eV, the lowest energy that is looked at, to 0.41 eV the crystal is hyperbolic: ε₁ is negative for one polarisation and positive for another, and in both larger in size than ε₂. The loss matters least at 0.30 eV, where ε is −29 + 19i along b and 11 + 6.8i perpendicular to the ab plane. Its upper end is set by the negative ε₁, and just beyond it ε is −8.0 + 8.4i along a."]}, "run_times": {"this_property": ["r²SCAN+rVV10 single point with independent-particle optics (8 atoms, 400 k-points, 53 empty bands): 13 min on 16 vCPUs (AMD EPYC)."]}}